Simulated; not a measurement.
{"formula": "BiFeSbO6", "space_group": "P-3", "property": "refractive index and optical absorption", "method": {"name": "r²SCAN+U by independent particles, moved to HSE06's gap, without excitons, local fields, phonons or spin–orbit coupling", "program": "dft", "known_error": "We have no test on magnets, and in our tests on 54 other crystals with direct gaps over 1.2 eV, it missed the refractive index measured below the gap by 3% on average."}, "notes": ["In a magnet one shift for all transitions is crude, and those within an ion's own shell, which colour many such crystals, are missing. If p, d or f levels of Bi and Sb form a band edge, spin–orbit coupling mixes them, which can brighten a weak or forbidden transition, though not one that parity forbids.", "HSE06 can hold up moments and open a false gap in a compound that is really a metal, as many with one d electron or a mixed valence are.", "The onsets share the error of HSE06's gap. In our tests on 44 magnetic insulators of 3d metals, HSE06 missed the measured gap, mostly an edge of absorption, by 0.7 eV on average, and was usually too wide.", "Coordinates of k are in the reciprocal axes of the conventional cell.", "The remaining notes are on the crystal's structure and ground state.", "In our tests on oxides, the gap in r²SCAN with a U missed measured ones by 0.5 eV on average, and was about as often too wide as too narrow.", "r²SCAN+U can choose the wrong magnetic order, or give one to a crystal that really has none."], "caution": "Some of these results are doubtful; see the notes after them.", "structure": {"cell": {"a": 5.235, "c": 9.468}, "sites": [["Bi", "1a", 0, 0, 0], ["Bi", "1b", 0, 0, 0.5], ["Fe", "2d", "1/3", "2/3", 0.2473], ["Sb", "2d", "1/3", "2/3", 0.7577], ["O", "6g", 0.0029, 0.3696, 0.6465], ["O", "6g", 0.0058, 0.6591, 0.8735]], "relaxed_in": "r²SCAN+U (U = 2.5 eV on Fe)", "starting_structure": "a calculated one from the Alexandria database"}, "values": {"refractive_index_at_long_wavelengths": 2.7, "electronic_permittivity": 7.32, "refractive_index_at_589_nm": 1.64, "refractive_index_at_589_nm_by_polarisation": {"across c": 1.72, "along c": 1.62}, "birefringence_at_long_wavelengths": 0.112, "birefringence_at_589_nm": 0.098, "abbe_number": null, "onset_of_direct_absorption_at_1_per_μm_eV": 1.47, "onset_above_band_gap_eV": 0.36, "onset_of_direct_absorption_at_10_per_μm_eV": 1.57, "direct_absorption_at_589_nm_per_μm": 15, "efficiency_of_an_ideal_solar_cell_0.5_μm_thick_by_direct_absorption_percent": 22.2}, "ground_state": {"method": "r²SCAN+U", "program": "dft", "energy_above_hull_meV_per_atom": 55, "magnetic_order": "antiferromagnetic"}, "notes_on_the_results": {"notes": ["Every transition is moved up by 0.61 eV, which makes the least direct gap 1.47 eV, as in HSE06. The band gap in HSE06 is 1.10 eV, and without phonons nothing is absorbed between the two.", "The transition across r²SCAN+U's least direct gap, at a point near k = (0.03, 0.05, 0.5), is weak: its Kane energy 2|p|²/m is 0.74 eV, as a mean over polarisations (0.07 across c and 2.1 along c). The first transition at that point whose mean Kane energy is 1 eV or more lies 2.29 eV higher.", "The polarisations' onsets lie close together: their spread, from where one reaches 1 per μm to where all do, is 0.03 eV.", "Up to 8 eV, the mean ε₂, smoothed by 0.1 eV, has peaks of 14 at 1.7 eV, 4.3 at 4.2 eV, 3.7 at 5.2 eV and 5.5 at 7.2 eV.", "Light of 589 nm lies above the direct gap, so the index there is the real part of a complex one, which we haven't tested and which can change fast with the wavelength. The mean index rises by 0.4310 from 656 to 486 nm, for an Abbe number of 1.5, which doesn't count, since the crystal absorbs at or near those wavelengths.", "Sunlight (AM1.5G) offers 44.2 mA/cm² above the band gap of 1.10 eV, of which a film 500 nm thick on a mirror, with no reflection at its front, absorbs 30.1 by direct transitions. With only the radiative loss of a perfect absorber with that gap, a film's efficiency would be 22.2%. With so indirect a gap a real film also absorbs with a phonon's help, as silicon does, and could be far more efficient.", "The remaining notes are on the crystal's structure and ground state.", "The crystal's relaxation began in space group P-31c with 18 atoms in the primitive cell, and didn't keep that symmetry.", "Against the structure on which the magnetic orders were first compared, the lowest one's relaxation shifts atoms by up to 0.13 Å."]}, "run_times": {"this_property": ["HSE06 single point with band energies (18 atoms, 36 k-points, bands at 5 k-points, spin-polarised): 76 s on 16 vCPUs (AMD EPYC).", "r²SCAN+U single point with independent-particle optics (18 atoms, 196 k-points, 143 bands, k·p interpolation between the k-points, spin-polarised): 62 s on 16 vCPUs (AMD EPYC).", "r²SCAN+U single point with independent-particle optics (18 atoms, 196 k-points, 1 k-point for the optics, 33 empty bands, spin-polarised): 41 s on 16 vCPUs (AMD EPYC).", "Together these used 48 vCPU-minutes."]}}